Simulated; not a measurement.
{"formula": "Cd4TeSe3", "space_group": "Pmm2", "property": "point defect", "of": {"defect": "interstitial H"}, "method": {"name": "DD-RSH-CAM supercell at one k-point, with the atoms held where r²SCAN+rVV10 left them after a search in PBEsol, and corrected for its size", "program": "VASP 6.6.1, with our DFT code for the band gap and the permittivities, and pydefect 0.10.1 for the correction", "known_error": "Hydrogen's levels were 0.13 eV from measured ones on average in eight semiconductors."}, "notes": ["Charges from +1 to −1 were calculated, in a supercell of 48 atoms whose images lie 10.7 Å apart. There, at one mean-value k-point, away from Γ, VASP relaxed 13 defect structures with PBEsol, and then, with r²SCAN+rVV10, the best at each charge that the defect held. A relaxation stops, often at its first step in the second functional, once it is predicted to gain under 4 meV more in the first or 8 meV in the second, and that gain is counted. One that runs out of steps may have up to 50 meV left. The size correction (after Kumagai and Oba) uses a static permittivity of 10.1 to 10.2 by axis.", "Only its likeliest places were calculated, so a lower one may have been missed. Only the nearest neighbours are listed, so longer bonds may be left out.", "The remaining notes are on the crystal's structure and ground state.", "Without spin–orbit coupling, a narrow gap in r²SCAN+rVV10 of a compound of Sb, Te, Hg or Tl can be too wide as well as too narrow.", "With spin–orbit coupling a gap in r²SCAN+rVV10 is usually too narrow, so it needn't be nearer the real one than the gap without."], "values": {"host_band_gap_eV": 1.7, "stable_charges": [1, -1], "transition_levels": [{"charges": "+1/-1", "above_valence_band_eV": 1.58, "below_conduction_band_eV": 0.12}]}, "structure": {"cell": {"a": 4.391, "b": 8.786, "c": 6.187}, "sites": [["Cd", "1a", 0, 0, 0], ["Cd", "1b", 0, 0.5, 0.038], ["Cd", "2h", 0.5, 0.2616, 0.5377], ["Te", "1c", 0.5, 0, 0.2792], ["Se", "1d", 0.5, 0.5, 0.278], ["Se", "2g", 0, 0.2585, 0.7789]], "relaxed_in": "r²SCAN+rVV10", "starting_structure": "a calculated one from the Materials Project"}, "ground_state": {"method": "r²SCAN+rVV10", "program": "our DFT code", "energy_above_hull_meV_per_atom": 8, "magnetic_order": "none"}, "notes_on_the_results": {"notes": ["VASP then ran DD-RSH-CAM on three of the defect's structures and on the perfect cell, with the atoms held. Those are the states that were stable in r²SCAN or might become so, and the hybrid hasn't tested any other charge. The valence-band top is the perfect cell's highest level, moved by r²SCAN's step from its k-point to the true top, and the gap of 1.7 eV is DD-RSH-CAM's by our DFT code. These values leave out spin–orbit coupling, which narrows the ground state's gap by 0.12 eV. DD-RSH-CAM's share of exact exchange falls from 100% at short range to 15% at long range, which is the inverse of the crystal's electronic permittivity, and is half way between at 0.4 Å.", "As the Fermi level rises through the gap, the defect's charge goes from +1 to −1. (+1/−1) lies 1.58 eV above the valence-band top and 0.12 eV below the conduction-band bottom. It takes more than one electron at once (negative U), and there the charge 0 lies 0.11 eV higher by a hydrogen-like estimate.", "Counting from the valence-band top, the study from r²SCAN+rVV10's energies, in HSE06's gap of 1.3 eV, has (+1/−1) at 1.17 eV. That puts (+1/−1) 0.11 eV below HSE06's conduction-band bottom.", "At a charge of +1, it has 1 Se at 1.48 Å. At a charge of −1, it has 2 Cd at 1.99 Å."]}, "run_times": {"this_property": ["Our DFT code, r²SCAN DFPT permittivity and Born charges with their ground state (8 atoms, 96 k-points, 350-point k-mesh for the density and further k-points of its own for the field's response): 79 s on 16 vCPUs (AMD EPYC).", "Our DFT code, RPA@r²SCAN dielectric matrix at one q-point with its ground state (8 atoms, 2 k-points, 996 empty bands, 150 eV screening cutoff): 17 s on 16 vCPUs (Intel Xeon).", "Our DFT code, DD-RSH-CAM single point (8 atoms, 90 k-points): 2.1 min on 16 vCPUs (AMD EPYC).", "Our DFT code, DD-RSH-CAM's screened stand-in single point with band energies (8 atoms, 90 k-points, bands at 1 k-point): 2.3 min on 16 vCPUs (AMD EPYC).", "Our DFT code, r²SCAN single point, 2 runs (8 atoms): 9 s (54 k-points) and 18 s (144 k-points) on 4 vCPUs (Intel Xeon 6975P-C).", "Our DFT code, r²SCAN single point with band energies, 3 runs (8 atoms): from 12 s (96 k-points, bands at 4 k-points) to 24 s (108 k-points, bands at 4 k-points) on 4 vCPUs, summing to 55 s.", "Our DFT code, HSE06 single point (8 atoms, 90 k-points): 1.7 min on 16 vCPUs (AMD EPYC).", "Our DFT code, r²SCAN DFPT Γ-point phonons, permittivity and Born charges with their ground state (8 atoms, 96 k-points, 350-point k-mesh for the density and further k-points of its own for the field's response): 2.7 min on 16 vCPUs (Intel Xeon).", "pydefect, finite-size charge corrections, 15 runs: 2 to 3 s each on 4 vCPUs (AMD EPYC), summing to 34 s.", "Its runs, timed or not, include those on the perfect crystal, and the semilocal search for the defect's structures."]}}